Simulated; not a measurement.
{"formula": "Mn3Fe2", "space_group": "P4_132", "property": "magnetic moments under pressure", "method": {"name": "r²SCAN, from cells of slightly less and more volume with the shape and atoms relaxed, at 0 K", "program": "dft", "known_error": "In our tests of r²SCAN on three strongly magnetic metals, the net moment's fall with pressure was within 12% of the measured one in two of them, but three times too small in YFe₂, and in 29 crystals whose d ln m/d ln V was 1 or more, another meta-GGA found no magnetic order in half, and typically differed by a factor of two in the rest."}, "notes": ["r²SCAN can give V, Cr or Mn moments that are too large, or that the real metal lacks, and may then make it far too soft. In one test, on ten metals in which a third or more of the atoms were of those elements and had at least 1 μB, three bulk moduli were 24 to 43% below the measured ones, and the rest within 18%.", "The remaining notes are on the crystal's structure and ground state.", "r²SCAN puts the magnetic metals Cr, Fe and Co too low in energy beside many of their compounds, so one that has been made can seem unstable, most of all where that element is among its competing phases.", "A non-collinear magnetic order, of which none was calculated, may be lower.", "r²SCAN can give a metal moments that are too large, or that the real one lacks, and can choose the wrong order.", "r²SCAN's large moments on Mn made several metals' volumes over 5% too large in our tests."], "caution": "Some of these results are doubtful; see the notes after them.", "structure": {"cell": {"a": 6.403}, "sites": [["Mn", "12d", 0.125, 0.2012, 0.4512], ["Fe", "8c", 0.0636, 0.0636, 0.0636]], "relaxed_in": "r²SCAN", "starting_structure": "a guess, made by putting other elements into another crystal's structure, and relaxing or resizing it with learned potentials"}, "values": {"log_moment_slope_with_log_volume": 1.03, "hydrostatic_bulk_modulus_GPa": 85.4}, "ground_state": {"method": "r²SCAN", "program": "dft", "energy_above_hull_meV_per_atom": 106, "magnetic_order": "ferrimagnetic", "kind_of_order_is_decided_in_this_method": false}, "notes_on_the_results": {"notes": ["With 2% less and more volume (steps of 0.02 in ln V), and the shape and atoms relaxed, in the same magnetic order, the pressure changes by +1.92 and −1.49 GPa, which is a bulk modulus of 85.4 GPa.", "The integral of the spin density's size, which is 3.26 μB per atom, changes by −1.92% when squeezed and by +2.19% when stretched, so d ln m/d ln V is 1.03. The net moment changes by −0.183 and +0.260 μB per formula unit.", "Its elastic constants didn't settle whether the structure is mechanically stable, and these results are for it with its symmetry kept.", "The remaining notes are on the crystal's structure and ground state.", "The magnetic order is undecided, since the runs disagree on how the lowest states rank.", "In its magnetic order, a distortion strains the crystal by up to 1.6% and shifts atoms by up to 0.09 Å, which is averaged out in the structure that is given."]}, "run_times": {"this_property": ["r²SCAN relaxation in a fixed cell, 5 runs (20 atoms, 320 k-points, spin-polarised): from 53 s (2 steps) to 1.9 min (6 steps) on 16 vCPUs (AMD EPYC), summing to 6.7 min."]}}